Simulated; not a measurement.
{"formula": "K2Hg3Ge2S8", "space_group": "C2", "property": "band gap", "method": {"name": "HSE06, without phonons or spin–orbit coupling, but for the values that name the coupling", "program": "dft", "known_error": "In our tests on 150 semiconductors to which it gave 1 to 4 eV, HSE06 missed the measured gap by 0.3 eV on average, and was up to about 1 eV too narrow in ionic ones."}, "notes": ["The change that spin–orbit coupling makes to the gap is from HSE06 made self-consistent with it.", "Coordinates of k are in the reciprocal axes of the conventional cell."], "values": {"band_gap_eV": 2.33, "gap_type": "indirect", "valence_top_at": "zone-boundary point k = (1, 0, 0)", "conduction_bottom_at": "Γ", "least_direct_gap_eV": 2.99, "least_direct_gap_at": "zone-boundary point k = (1, 0, 0)", "band_gap_with_spin_orbit_eV": 2.33, "least_direct_gap_with_spin_orbit_eV": 2.97}, "measured": ["The measured optical gap is 2.7 eV, at an unstated temperature, taken here to be of the form with space group C2 (Kanatzidis and co-authors).", "A measured optical gap includes the effect of vibrations, which usually narrow it, by as much as 1 eV in the widest gaps. The exciton's binding lowers it too, and only some calculations include that. It can lie above a calculated one where the gap is indirect or forbidden, or where it is read from a Tauc plot, which depends on the kind of transition that is assumed.", "Measured: band gap 2.7 eV (monoclinic)."], "structure": {"cell": {"a": 9.722, "b": 8.187, "c": 9.668, "beta": 93.86}, "sites": [["K", "4c", 0.2244, 0, 0.737], ["Hg", "2a", 0, 0.324, 0], ["Hg", "2a", 0, 0.8099, 0], ["Hg", "2b", 0, 0.6384, 0.5], ["Ge", "4c", 0.235, 0.4973, 0.7664], ["S", "4c", 0.0411, 0.3506, 0.7548], ["S", "4c", 0.0761, 0.8428, 0.2424], ["S", "4c", 0.2374, 0.6429, 0.5698], ["S", "4c", 0.2503, 0.1453, 0.0466]], "relaxed_in": "r²SCAN+rVV10", "starting_structure": "a measured one from the Crystallography Open Database"}, "ground_state": {"method": "r²SCAN+rVV10", "program": "dft", "energy_above_hull_meV_per_atom": 0, "band_gap_eV": 1.72, "band_gap_with_spin_orbit_eV": 1.72, "magnetic_order": "none"}, "run_times": {"this_property": ["HSE06 single point with band energies (15 atoms, 30 k-points, bands at 3 k-points): 38 s on 16 vCPUs (AMD EPYC).", "HSE06 single point (15 atoms, 12 k-points): 13 s on 16 vCPUs (AMD EPYC).", "HSE06+SOC single point (15 atoms, 12 k-points): 85 s on 16 vCPUs (AMD EPYC).", "Together these used 36 vCPU-minutes."]}}